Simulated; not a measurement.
{"formula": "CaH2", "space_group": "Pnma", "property": "relaxed structure and ground state", "method": {"name": "BEEF-vdW", "program": "VASP 6.6.1", "in_general": "The crystal is relaxed with density functional theory in VASP, a plane-wave PAW code, using BEEF-vdW, a nonlocal van der Waals functional that was trained on molecules, solids and surfaces, with spin. DFT starts from a learned potential's guess (PET-MAD or PET-OMat) where that lies near the starting structure, and from the starting structure too where the guess goes far. A few collinear magnetic orders are tried wherever a moment survives, and the relaxation keeps the starting symmetry unless such an order lowers it. All this is at 0 K, for perfectly ordered crystals, without zero-point energy, spin–orbit coupling or a Hubbard U. VASP gives the energies, forces and stresses, and our own optimiser moves the atoms and the cell, with the stress corrected for the finite cutoff."}, "structure": {"cell": {"a": 5.967, "b": 3.599, "c": 6.83}, "sites": [["Ca", "4c", 0.2395, 0.25, 0.1094], ["H", "4c", 0.3565, 0.25, 0.4267], ["H", "4c", 0.4743, 0.25, 0.8272]], "relaxed_in": "BEEF-vdW", "starting_structure": "a measured one from the Crystallography Open Database", "before_relaxation": {"space_group": "Pnma", "cell": {"a": 5.97, "b": 3.602, "c": 6.834}, "sites": [["Ca", "4c", 0.2396, 0.25, 0.1099], ["H", "4c", 0.362, 0.25, 0.428], ["H", "4c", 0.471, 0.25, 0.828]]}}, "values": {"volume_Å3_per_atom": 12.22, "density_g_per_cm3": 1.91, "formation_energy_eV_per_atom": -0.576, "band_gap_eV": 3.37, "least_direct_gap_eV": 3.99, "magnetic_order": "none"}, "measured": ["Measured at 150 K: a = 5.970 Å, b = 3.602 Å and c = 6.834 Å (Lang et al., Journal of the American Chemical Society, 2010; COD 4103660). The relaxed volume is 0.2% smaller. In the measured cell, the relaxed fractional coordinates put every atom within 0.04 Å of its measured place."], "notes_on_the_results": {"notes": ["Relaxed CaH₂: space group Pnma, 12 atoms in the primitive cell, 12.22 Å³ per atom, 1.91 g/cm³", "Neighbours: Ca has 9 H at 2.26 to 2.66 Å. H1 has 4 Ca (2 at 2.26, 1 at 2.28 and 1 at 2.30 Å). H2 has 5 Ca (1 at 2.38, 2 at 2.52 and 2 at 2.66 Å). The shortest Ca–Ca distance is 3.55 Å.", "Formation energy: −0.576 eV per atom, from fcc Ca (space group Fm-3m) and H₂ molecules.", "Magnetism: no moments survive from a start with parallel spins.", "Band gap (BEEF-vdW): 3.37 eV, indirect, from a point near k = (0.33, 0, 0) to a point near k = (0.43, 0.37, 0). The least direct gap is 3.99 eV, at a point near k = (0.2, 0, 0.33). Here k is in the reciprocal axes of the conventional cell."]}, "run_times": {"this_calculation": ["VASP, BEEF-vdW single point, 2 runs (12 atoms): 23 s (45 k-points, spin-polarised, light settings) and 56 s (144 k-points) on 16 vCPUs (AMD EPYC).", "The learned potential PET-OMat, finite-difference Hessian to precondition DFT's relaxation (12 atoms): 12 s on 4 vCPUs (AMD EPYC).", "VASP, BEEF-vdW relaxation (12 atoms, 45 k-points, 3 steps): 51 s on 16 vCPUs (Intel Xeon).", "VASP, BEEF-vdW single point with band energies (12 atoms, 60 k-points, bands at 178 k-points): 82 s on 16 vCPUs (AMD EPYC).", "Together these used 57 vCPU-minutes."]}}